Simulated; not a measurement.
{"material": "amorphous SiO₂/largely crystalline HfO₂ with an oxide layer of 75% Zr and 25% Ga", "family": "dipole layers between amorphous silica and largely crystalline hafnia", "design": {"dopant": "Ga", "codopant": "Zr", "share": 75}, "added_cations_1e14_per_cm2": {"Ga": 1.81, "Zr": 5.44}, "method": "Learned potentials made this structure. NEP89 quenched the two films, and PET-MAD relaxed them, and then, with every mass set to 25 u, melted the middle of the stack at 5000 K, held it at 3200 K for 4.5 ps, cooled it to 1400 K in 9 ps and then to 100 K, and relaxed it. r²SCAN at 500 eV (PAW, Γ point, dipole correction) then relaxed it for up to 12 steps, towards 0.12 eV/Å. Atoms tagged 0 stayed where the potentials put them, and those tagged 2 moved as one body. The undoped stacks' and crystalline oxides' values were calculated beforehand in the DFT code, with the same PAW files. A threshold shift is the vacuum step of a blank, which is the same stack with a layer of HfO₂, less this stack's.", "check_against_measurements": "This method missed its check: for six elements, differences between mean shifts were 0.32 V off, where 0.25 was allowed and predicting no change gives 0.44. That supports a large change's direction, and not its size. The other quantities are unchecked. No measured shift was compared for Ga. No measured shift was compared for Zr.", "limits": "There is no silicon channel, gate metal or fixed charge, and the layer was put at the interface by hand. The potentials have no explicit long-range electrostatics. PET-MAD's energies favour large dipoles more than r²SCAN's do, so it probably exaggerates differences between layers. The slab's free faces can set its gap. The melt's height is fixed by an assumed volume for each oxide, which the added thickness mostly repeats.", "note": "This is one small glass. Its step scatters from glass to glass by 0.6 to 1.2 V, depending on the layer, so only the mean of many is a prediction. A state's shares are as the DFT code divides it among the atoms, and another division would give other shares.", "zero_of_the_shifts": "The blank only adds HfO₂ to HfO₂, which should shift nothing, yet its vacuum step lies 0.26 ± 0.05 V from that of the stack with no layer, for an unknown cause. So the zero of these shifts is unsure by about that much, and those from the blank were mostly more negative than the measured ones. This layer's mean shift is negative from the blank and positive from the stack with no layer, so the calculation doesn't show which way it moves a threshold.", "threshold_shift_of_all_cells_V": {"mean": -0.152, "standard_error": 0.068, "cells": 128, "mean_from_the_stack_with_no_layer": 0.113}, "r2SCAN": {"vacuum_step_hafnia_less_silica_eV": -0.018, "slab_gap_eV": 4.215, "highest_filled_state_shares": {"Si": 0.0, "O": 0.95, "Hf": 0.04, "Ga": 0.0, "Zr": 0.0}, "lowest_empty_state_shares": {"Si": 0.29, "O": 0.68, "Hf": 0.0, "Ga": 0.01, "Zr": 0.02}, "threshold_shift_V": -0.944, "largest_force_left_eV_per_angstrom": 0.111, "dopants": {"Ga": {"effective_coordination_number": 4.27, "oxygen_bond_angstrom": 1.872, "share_of_its_oxygens_on_Si": 0.29, "share_of_its_oxygens_on_Hf": 0.57}, "Zr": {"effective_coordination_number": 5.03, "oxygen_bond_angstrom": 2.064, "share_of_its_oxygens_on_Si": 0.3, "share_of_its_oxygens_on_Hf": 0.7}}, "Si_O_Si_bridges": 42, "oxygens_on_one_Si": 11, "O_O_bonds": 0}, "structure_from_the_learned_potentials": {"cell_angstrom": [10.5, 10.5, 29.0], "elements": "Si O Si O O Si Si O Si O O O O Si O Si O O O O Si O Si O O Si Si Si O O O O Si O O Si O O O Si O O O Si O Si O O O O O O O Si Si O O O O O O O Si Si Si O Si O O Si O O Hf Hf Hf Hf Hf O O O Hf Hf O Hf Hf O O O O O O Hf O O O O O O Hf Hf O Hf O O O O O O Hf O O O Hf O Hf O Hf Hf O O O O O Hf O Hf O O O O O Hf Hf O Hf Hf O O O O O O O O O O O O Ga Zr O O O O Ga O O O O O Zr Zr Zr O Zr O Zr", "tags": "11110010100100000000010111100001010100101010001010110011000111111111001122212222211122112112121211111212111212122212112122121212122112212111212211111111111111111111111", "positions_angstrom": [[6.926, 4.739, 9.087], [3.663, 4.111, 11.576], [9.85, 0.7, 14.525], [7.456, 9.789, 12.497], [0.617, 8.298, 5.736], [5.634, 7.336, 8.416], [3.896, 4.104, 10.024], [6.863, 6.361, 8.866], [7.982, 8.294, 13.011], [8.092, 10.269, 7.812], [0.619, 5.64, 5.872], [5.176, 8.14, 9.714], [3.835, 1.949, 5.246], [0.667, 4.243, 6.702], [4.625, 6.351, 7.59], [8.202, 0.136, 6.218], [4.425, 3.103, 7.487], [7.179, 9.641, 5.406], [0.771, 4.534, 8.3], [8.822, 2.155, 8.446], [4.677, 1.736, 8.325], [5.399, 4.305, 9.514], [8.435, 2.931, 7.079], [2.672, 8.874, 9.248], [6.076, 1.214, 16.293], [2.709, 7.698, 12.858], [2.972, 1.067, 10.893], [1.352, 7.004, 6.332], [7.817, 1.752, 6.095], [5.42, 7.312, 5.244], [9.778, 3.491, 6.379], [9.057, 7.658, 11.869], [3.579, 0.453, 5.888], [9.446, 0.74, 12.919], [2.006, 3.444, 6.269], [3.868, 8.808, 10.328], [9.753, 10.49, 5.737], [1.272, 7.04, 7.965], [3.457, 7.736, 11.43], [5.799, 8.831, 5.81], [4.076, 10.357, 10.831], [2.869, 7.014, 5.783], [2.616, 1.549, 12.355], [7.788, 0.97, 8.86], [6.238, 1.427, 8.649], [0.658, 9.84, 6.234], [6.338, 4.508, 12.589], [2.009, 0.063, 5.679], [0.618, 6.398, 10.432], [0.725, 9.852, 7.842], [8.195, 0.501, 10.346], [6.558, 7.528, 13.184], [3.978, 0.544, 7.466], [3.627, 3.347, 6.091], [0.084, 7.726, 11.311], [0.191, 8.974, 10.268], [5.976, 8.555, 7.403], [4.214, 4.76, 5.492], [7.401, 4.099, 7.602], [1.125, 8.049, 12.555], [0.151, 6.107, 15.123], [1.685, 0.645, 9.999], [7.649, 3.768, 11.985], [1.367, 5.832, 9.093], [8.116, 0.676, 11.976], [2.7, 6.136, 13.302], [1.274, 9.703, 9.33], [7.802, 4.247, 10.381], [4.566, 9.791, 5.328], [4.319, 6.324, 5.988], [0.443, 10.044, 14.849], [2.859, 5.176, 9.395], [6.848, 4.394, 22.224], [9.436, 2.641, 23.323], [4.185, 9.643, 23.315], [2.768, 0.858, 18.245], [9.438, 9.64, 23.32], [8.289, 0.894, 23.748], [5.439, 6.142, 21.74], [2.718, 6.143, 21.935], [1.602, 4.394, 22.226], [5.224, 6.18, 19.684], [4.109, 4.459, 19.848], [0.078, 2.537, 19.619], [9.435, 6.14, 23.322], [5.48, 4.397, 23.699], [3.932, 9.63, 17.984], [1.287, 4.356, 20.122], [0.229, 7.896, 23.689], [4.09, 7.914, 19.839], [6.62, 7.904, 20.079], [1.602, 7.894, 22.219], [9.444, 0.912, 18.894], [8.288, 4.394, 23.75], [1.547, 4.061, 14.305], [0.228, 4.389, 23.696], [6.635, 6.224, 18.152], [1.319, 0.816, 20.084], [2.211, 5.848, 15.346], [2.665, 7.975, 18.302], [2.934, 4.38, 16.453], [6.851, 7.889, 22.22], [9.107, 6.23, 17.98], [2.715, 2.646, 21.939], [6.873, 9.684, 18.176], [8.852, 8.297, 14.381], [6.631, 4.42, 20.042], [0.19, 2.636, 21.74], [5.536, 2.618, 19.669], [7.97, 6.14, 21.929], [9.316, 8.003, 19.826], [5.436, 2.652, 21.739], [6.852, 0.894, 22.221], [2.715, 9.644, 21.927], [0.028, 9.672, 19.484], [5.478, 0.895, 23.688], [7.736, 0.812, 17.375], [5.286, 9.699, 19.594], [8.289, 7.887, 23.748], [1.472, 6.051, 18.233], [7.964, 2.645, 21.934], [3.038, 7.897, 23.746], [6.551, 0.886, 20.159], [4.186, 2.645, 23.325], [1.912, 7.679, 16.227], [1.599, 0.893, 22.221], [1.43, 9.738, 18.05], [3.038, 0.892, 23.746], [1.354, 7.95, 19.963], [0.187, 9.645, 21.735], [5.479, 7.894, 23.692], [7.909, 7.883, 18.395], [7.86, 4.486, 17.901], [3.038, 4.397, 23.756], [4.187, 6.144, 23.325], [2.673, 4.365, 18.458], [5.438, 9.639, 21.732], [3.003, 1.464, 16.032], [4.011, 6.288, 17.895], [6.036, 4.362, 16.541], [0.194, 6.139, 21.742], [1.507, 2.618, 18.216], [0.229, 0.889, 23.694], [7.961, 9.641, 21.938], [4.075, 0.899, 19.789], [0.17, 2.119, 14.658], [4.195, 3.104, 14.23], [7.381, 2.14, 12.09], [5.399, 6.131, 16.594], [10.394, 8.293, 15.69], [8.684, 0.732, 15.626], [3.778, 2.254, 9.759], [8.922, 4.141, 12.916], [9.373, 4.119, 19.293], [5.264, 7.891, 14.456], [9.417, 8.912, 17.344], [3.626, 8.568, 13.869], [4.475, 6.043, 14.905], [4.164, 2.649, 18.087], [6.013, 7.797, 16.098], [10.455, 6.082, 19.538], [4.53, 4.77, 13.243], [4.875, 2.696, 16.19], [8.879, 3.976, 16.239], [9.957, 4.205, 14.636], [7.149, 2.567, 18.258], [2.247, 2.173, 14.336]]}, "structure_after_r2SCAN": {"cell_angstrom": [10.5, 10.5, 29.0], "elements": "Si O Si O O Si Si O Si O O O O Si O Si O O O O Si O Si O O Si Si Si O O O O Si O O Si O O O Si O O O Si O Si O O O O O O O Si Si O O O O O O O Si Si Si O Si O O Si O O Hf Hf Hf Hf Hf O O O Hf Hf O Hf Hf O O O O O O Hf O O O O O O Hf Hf O Hf O O O O O O Hf O O O Hf O Hf O Hf Hf O O O O O Hf O Hf O O O O O Hf Hf O Hf Hf O O O O O O O O O O O O Ga Zr O O O O Ga O O O O O Zr Zr Zr O Zr O Zr", "tags": "11110010100100000000010111100001010100101010001010110011000111111111001122212222211122112112121211111212111212122212112122121212122112212111212211111111111111111111111", "positions_angstrom": [[6.925, 4.742, 9.051], [3.654, 4.057, 11.493], [10.086, 0.613, 14.292], [7.519, 9.8, 12.492], [0.617, 8.298, 5.736], [5.634, 7.336, 8.416], [3.902, 4.105, 9.957], [6.863, 6.361, 8.866], [8.025, 8.261, 12.862], [8.092, 10.269, 7.812], [0.619, 5.64, 5.872], [5.204, 8.106, 9.743], [3.835, 1.949, 5.246], [0.667, 4.243, 6.702], [4.625, 6.351, 7.59], [8.202, 0.136, 6.218], [4.425, 3.103, 7.487], [7.179, 9.641, 5.406], [0.771, 4.534, 8.3], [8.822, 2.155, 8.446], [4.677, 1.736, 8.325], [5.409, 4.313, 9.48], [8.435, 2.931, 7.079], [2.818, 8.99, 9.019], [6.274, 0.654, 15.8], [2.758, 7.657, 12.772], [3.02, 1.085, 10.846], [1.352, 7.004, 6.332], [7.817, 1.752, 6.095], [5.42, 7.312, 5.244], [9.778, 3.491, 6.379], [9.094, 7.692, 11.697], [3.579, 0.453, 5.888], [9.602, 0.723, 12.714], [2.006, 3.444, 6.269], [3.89, 8.87, 10.219], [9.753, 10.49, 5.737], [1.272, 7.04, 7.965], [3.214, 7.879, 11.245], [5.799, 8.831, 5.81], [4.152, 10.402, 10.73], [2.869, 7.014, 5.783], [2.675, 1.542, 12.301], [7.788, 0.97, 8.86], [6.238, 1.427, 8.649], [0.658, 9.84, 6.234], [6.454, 4.527, 12.411], [2.009, 0.063, 5.679], [0.645, 6.352, 10.429], [0.725, 9.852, 7.842], [8.213, 0.451, 10.306], [6.616, 7.476, 12.968], [3.978, 0.544, 7.466], [3.627, 3.347, 6.091], [0.165, 7.694, 11.303], [0.425, 8.94, 10.294], [5.976, 8.555, 7.403], [4.214, 4.76, 5.492], [7.401, 4.099, 7.602], [1.11, 7.913, 12.645], [0.232, 5.965, 14.876], [1.744, 0.67, 9.938], [7.725, 3.724, 11.832], [1.381, 5.826, 9.083], [8.186, 0.655, 11.925], [2.838, 6.086, 13.093], [1.384, 9.716, 9.278], [7.855, 4.173, 10.244], [4.566, 9.791, 5.328], [4.319, 6.324, 5.988], [0.633, 9.916, 14.557], [2.884, 5.182, 9.323], [6.965, 4.024, 21.754], [9.552, 2.271, 22.852], [4.302, 9.274, 22.845], [2.915, 0.498, 17.733], [9.555, 9.271, 22.85], [8.406, 0.525, 23.278], [5.556, 5.772, 21.269], [2.834, 5.773, 21.465], [1.718, 4.024, 21.756], [5.306, 5.797, 19.25], [4.199, 4.096, 19.421], [0.224, 2.167, 19.167], [9.552, 5.77, 22.852], [5.596, 4.027, 23.229], [4.075, 9.247, 17.518], [1.429, 4.019, 19.62], [0.346, 7.526, 23.218], [4.201, 7.534, 19.367], [6.721, 7.528, 19.628], [1.719, 7.524, 21.749], [9.542, 0.586, 18.498], [8.404, 4.024, 23.28], [1.625, 4.047, 13.832], [0.345, 4.02, 23.226], [6.749, 5.834, 17.765], [1.423, 0.451, 19.63], [2.273, 5.614, 15.112], [2.798, 7.647, 17.836], [2.909, 3.85, 15.91], [6.968, 7.519, 21.75], [9.216, 5.889, 17.555], [2.832, 2.276, 21.468], [6.993, 9.304, 17.785], [8.917, 8.197, 14.207], [6.753, 4.031, 19.579], [0.307, 2.266, 21.27], [5.634, 2.256, 19.223], [8.086, 5.77, 21.458], [9.427, 7.636, 19.405], [5.553, 2.282, 21.269], [6.969, 0.524, 21.75], [2.831, 9.275, 21.457], [0.123, 9.313, 19.016], [5.595, 0.526, 23.217], [7.88, 0.428, 17.034], [5.406, 9.331, 19.138], [8.406, 7.517, 23.278], [1.562, 5.629, 17.587], [8.081, 2.276, 21.464], [3.155, 7.528, 23.276], [6.688, 0.536, 19.67], [4.302, 2.276, 22.855], [2.087, 7.518, 15.81], [1.716, 0.524, 21.751], [1.56, 9.401, 17.603], [3.155, 0.522, 23.276], [1.456, 7.529, 19.438], [0.304, 9.275, 21.265], [5.596, 7.524, 23.221], [8.01, 7.525, 17.98], [7.99, 4.137, 17.501], [3.155, 4.027, 23.286], [4.304, 5.774, 22.854], [2.802, 3.969, 17.979], [5.554, 9.27, 21.262], [3.282, 1.098, 15.714], [4.084, 5.853, 17.415], [6.23, 4.062, 16.012], [0.311, 5.769, 21.272], [1.64, 2.229, 17.749], [0.346, 0.519, 23.224], [8.078, 9.271, 21.468], [4.209, 0.551, 19.285], [0.386, 2.027, 14.495], [4.482, 2.872, 13.961], [7.439, 2.113, 12.04], [5.595, 5.804, 16.218], [10.568, 8.153, 15.344], [8.913, 0.566, 15.37], [3.792, 2.265, 9.713], [9.064, 4.114, 12.622], [9.5, 3.735, 18.835], [5.366, 7.791, 14.292], [9.553, 8.668, 17.035], [3.786, 8.512, 13.677], [4.529, 5.916, 14.69], [4.325, 2.371, 17.631], [6.241, 7.5, 15.851], [10.609, 5.735, 19.039], [4.653, 4.63, 13.102], [5.252, 2.256, 15.83], [9.015, 3.681, 15.866], [10.095, 4.088, 14.308], [7.128, 2.218, 17.687], [2.451, 2.228, 14.276]]}, "run_times": ["melt and quench of 2 cells with the learned potential PET-MAD, 64 runs (167 atoms): 3,161 to 8,061 s each on 4 vCPUs (AMD EPYC).", "r²SCAN relaxation, 128 runs (167 atoms): 102 to 1,540 s each on 16 vCPUs (AMD EPYC, Intel Xeon).", "HSE06 single point, 4 runs (167 atoms): 429 to 644 s each on 16 vCPUs (AMD EPYC)."]}